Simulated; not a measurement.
{"title": "On bare CaO(100), one Ca atom takes 2 hfac", "sort": "removal by an acid", "process": "A model of a step in thermal atomic layer etching. Materials and reagents are varied systematically, so this pair needn't be a known or workable etch.", "surface": "bare CaO(100). The reacting atom is one of the top Ca atoms, chosen for its low coordination. It starts with 5 O as neighbours.", "notation": "Each energy is that of its equation's right side less the left, so it's negative where energy is released. What isn't in square brackets is a gas. hfac is hexafluoroacetylacetonate.", "series": [{"series": "On oxides, a metal atom takes 2 hfac", "what_changes": "the surface", "here": "bare CaO(100)"}, {"series": "On the (100) face of a rock-salt oxide, a metal atom takes 2 hfac", "what_changes": "the compound", "here": "CaO"}, {"series": "On bare CaO(100), one Ca atom takes 2 of an anionic ligand", "what_changes": "the ligand", "here": "hfac"}, {"series": "On bare CaO(100), one Ca atom takes one hfac after another", "what_changes": "their number", "here": 2}, {"series": "On oxides, a metal atom takes as many hfac as its valence", "what_changes": "the surface", "here": "bare CaO(100)"}], "method": {"slab": "The slab was cut from the crystal, at r²SCAN+rVV10's lattice, as a stoichiometric and nonpolar one whose ending the learned potential PET-MAD chose. Both its sides were relaxed in r²SCAN+rVV10 before its lowest atoms were held. For this record DFT relaxed all but the 24 held atoms of the slab's 96 (Ca₄₈O₄₈), in a periodic cell of 12.19 by 12.19 Å at 67° (1.37 nm²) that is 27.5 Å high.", "dft": "Plane-wave PAW DFT in our DFT code, with a cutoff of 570 eV (around which the plane waves fade out), the Γ point alone, Gaussian smearing of 0.02 eV and a dipole correction. Each gas is one molecule in a box, at the same cutoff. Structures were converged on r²SCAN+rVV10's own forces, to 0.03 eV/Å unless a doubt says otherwise, by our optimiser, in which a learned potential only chooses the next point. Each energy is then a single point with a search for lower electronic states, magnetic ones included. The values in HSE06-D3(BJ), rev-vdW-DF2, RPBE and ωB97M-V are such single points on r²SCAN+rVV10's structures, and not those methods' own minima or saddles. RPBE has no dispersion term, so can put a state that dispersion binds, as it does a large adsorbed molecule, far too high.", "search": "Each changed surface was searched with the potential PET-MAD-S 1.6, learned from r²SCAN without spin, with D3(BJ) added, in 432 to 480 relaxations from random starts, short hot dynamics, ligands placed anew, hops of anions and hops of protons. Only forms in which every ligand is whole and bonded to the reacting atom, and no other metal atom has moved by over 1.6 Å, were counted. Those counts include a deeper search, from new starts and with more moves of anions, for the surface with 1 hfac on its Ca atom and 1 H on its O atoms and the surface without its Ca atom and with 2 H in its place. The vacancy was also searched without the limit on moves, which gained 0.1 eV at most. Molecules' shapes and spins were searched with the learned potential OrbMol-v2. DFT relaxed the lowest one or few of each, and its own lowest is given. A lower form may exist.", "crystal": "The bulk crystal is CaO in the space group Fm-3m, relaxed in r²SCAN+rVV10, with a 8×8×8 mesh of k-points."}, "known_errors": ["This sort missed our check against whether acetylacetone etches oxide powders continuously, a little or not at all, which tests only an order. Over 9 cases, the energy of an atom's whole removal from one flat face in r²SCAN+rVV10 put 7 of 20 like pairs (35%) in the measured order, where the mark was 75% and chance gives 50%. So these energies alone don't tell which oxides an acid etches. No other acid was tested. Split afterwards, 4 of 6 pairs of one valence were right, but only 3 of the other 14. The likely reason is that these energies lack the entropy of the gas that is used up, and so favour a metal that takes more ligands.", "A search with twice the effort and another seed led DFT to a form of one of the changed surfaces over 0.1 eV lower in 11 of 46 repeated cases (by up to 1.33 eV). Those repeats were made without any deeper search. On halides, slabs with 1.5 to 2.1 times the atoms changed 12 cases' energies by 0.076 eV on average (2.1% of their mean size), and by at most 0.22. VASP, on the same structures and where it found the same total moments, changed 26 cases' energies by 0.035 eV on average (1.3% of their mean size), and by at most 0.18. A finer k-mesh changed 24 cases' energies by 0.007 eV on average (0.2% of their mean size), and by at most 0.08.", "With two or more ligands on the atom, one search alone can miss a far lower form. ", "Molecules and crystals passed our check of the changes between like cases, against measured or tabulated enthalpies, which include the vibrations that these energies lack. r²SCAN+rVV10's mean errors, with their shares of the enthalpies' mean size, were 0.17 eV (5%) for 19 sublimations of halides, 0.10 eV (9%) for 13 gaseous dimers and adducts, 0.31 eV (33%) for 9 gas reactions that each exchange two to four F for Cl (half of it from InF₃ alone) and 0.33 eV (35%) for 4 reactions that form gaseous acetylacetonates. In the first two groups its values mostly lie above the enthalpies. On r²SCAN+rVV10's structures the four shares were 4, 8, 50 and 52% in HSE06-D3(BJ); 11, 10, 39 and 46% in rev-vdW-DF2; 43, 42, 41 and 53% in RPBE; 4, 5, 35 and 24% in ωB97M-V.", "Energies are electronic ones, extrapolated to no smearing, with no zero-point, thermal or entropy terms and no spin–orbit coupling. They hold for this slab and coverage, and the slab's size wasn't varied for this case.", "These are differences between minima. No barrier was calculated, nor any decomposition of the ligands, and each gas is the one written molecule, though some would condense or form larger ones."], "values": [{"quantity": "energy of the whole removal from this site", "definition": "[the starting surface] + 2 Hhfac → [the surface without its Ca atom and with 2 H in its place] + Ca(hfac)₂", "eV": {"r²SCAN+rVV10": -1.06, "HSE06-D3(BJ)": -0.82, "rev-vdW-DF2": -0.94, "RPBE": -1.29, "ωB97M-V": -1.03}, "agreement": "The 4 methods with dispersion agree on the sign, and span 0.24 eV, or 23% of r²SCAN+rVV10's value. RPBE, without dispersion, has the same sign as r²SCAN+rVV10."}, {"quantity": "energy of the whole removal from the bulk crystal", "definition": "[one Ca atom's share of the bulk crystal] + 2 Hhfac → Ca(hfac)₂ + H₂O", "eV": {"r²SCAN+rVV10": -0.25, "HSE06-D3(BJ)": -0.09, "rev-vdW-DF2": -0.27, "RPBE": -0.91, "ωB97M-V": -0.31}, "agreement": "The 4 methods with dispersion agree on the sign, and span 0.22 eV, or 88% of r²SCAN+rVV10's value. RPBE, without dispersion, has the same sign as r²SCAN+rVV10."}], "notes": ["DFT gave no minimum for the Ca atom with 2 hfac on it. As it relaxed the proposed forms, a ligand was no longer bonded to the reacting atom. So the values that need it aren't given."], "states": {"about": "All of these are r²SCAN+rVV10's, unless a key names another method. An atom's number is its place in the cell, and a bonded neighbour is any atom within about 1.3 times the sum of the covalent radii. A slab's gap and edges are those of the whole thin slab at its k-points, surface states and underside included, so they aren't the material's own. Where a molecule has no bound empty level, its LUMO is a state of its box. The dipole is the whole cell's, and is positive where its positive end is on top. Numbers differ from state to state. Positions are those of the reacting atom, its ligands and their bonded neighbours, or of the atoms around a vacancy, with the vacuum along +z.", "each": [{"state": "the starting surface", "formula": "Ca₄₈O₄₈", "bonded_neighbours_Å": {"Ca41": "O55 2.35, O77 2.39, O81 2.39, O76 2.39, O79 2.39"}, "bonds_that_tie_it_to_the_surface_Å": {"Ca41": [2.35, 2.39, 2.39, 2.39, 2.39]}, "bader_charges_e": {"Ca41": 1.54}, "gap_eV": {"r²SCAN+rVV10": 3.33, "HSE06-D3(BJ)": 4.01}, "band_edges_from_the_vacuum_eV": {"r²SCAN+rVV10": {"highest_filled": -4.25, "lowest_empty": -0.92}, "HSE06-D3(BJ)": {"highest_filled": -4.85, "lowest_empty": -0.83}}, "dipole_e_Å": 0.01, "positions_Å": "Ca41 8.44 5.63 13.12; O55 8.44 5.63 10.77; O76 10.78 5.16 13.09; O77 8.91 7.97 13.09; O79 7.97 3.28 13.09; O81 6.09 6.09 13.09"}, {"state": "the surface with 1 hfac on its Ca atom and 1 H on its O atoms", "formula": "Ca₄₈C₅H₂O₅₀F₆", "other_starts_relaxed_by_dft_lie_higher_by_eV": [0.4, 0.4], "bonded_neighbours_Å": {"Ca41": "O77 2.30, O81 2.40, O76 2.41, O55 2.42, O110 2.49, O79 2.50", "H97": "O79 0.97"}, "bonds_that_tie_it_to_the_surface_Å": {"Ca41": [2.3, 2.4, 2.41, 2.42, 2.5]}, "ligands'_bonds_to_metal_atoms_Å": ["hfac: O98–Ca43 2.49, F101–Ca48 2.75, C104–Ca42 2.84, F107–Ca38 2.75, O110–Ca41 2.49"], "rise_from_its_starting_place_Å": 0.09, "bader_charges_e": {"Ca41": 1.56, "O98": -1.23, "O110": -1.23, "sum over the ligands": -1.0}, "gap_eV": {"r²SCAN+rVV10": 1.97, "HSE06-D3(BJ)": 2.98}, "dipole_e_Å": -0.59}, {"state": "Hhfac", "formula": "C₅H₂O₂F₆", "bonded_neighbours_Å": {"H1": "O14 1.01"}, "bader_charges_e": {"H1": 0.65, "O14": -1.16}}, {"state": "the surface without its Ca atom and with 2 H in its place", "formula": "Ca₄₇H₂O₄₈", "other_starts_relaxed_by_dft_lie_higher_by_eV": [0.13, 0.38], "bonded_neighbours_Å": {"H96": "O75 0.97", "H97": "O80 0.97", "O75": "H96 0.97, Ca38 2.39, Ca21 2.46, Ca40 2.49, Ca41 2.49", "O80": "H97 0.97, Ca44 2.39, Ca30 2.46, Ca45 2.49, Ca43 2.49", "O54": "Ca22 2.27, Ca30 2.33, Ca21 2.33, Ca20 2.35, Ca24 2.35", "O76": "Ca39 2.24, Ca20 2.30, Ca43 2.32, Ca40 2.32", "O78": "Ca42 2.24, Ca24 2.30, Ca41 2.32, Ca45 2.32"}, "gap_eV": {"r²SCAN+rVV10": 3.33, "HSE06-D3(BJ)": 4.01}, "dipole_e_Å": 0.01, "positions_Å": "O54 8.44 5.63 10.60; O75 10.83 5.14 13.19; O76 8.94 8.16 13.10; O78 7.93 3.09 13.10; O80 6.04 6.11 13.19; H96 9.90 5.32 13.38; H97 6.97 5.93 13.38"}, {"state": "Ca(hfac)₂", "formula": "CaC₁₀H₂O₄F₁₂", "bonded_neighbours_Å": {"Ca1": "O2 2.23, O16 2.23, O28 2.23, O14 2.23"}, "bader_charges_e": {"Ca1": 1.68, "O2": -1.25, "O14": -1.25, "O16": -1.25, "O28": -1.25}, "homo_lumo_gap_eV": {"r²SCAN+rVV10": 3.37, "HSE06-D3(BJ)": 4.2}, "positions_Å": "Ca1 11.49 8.79 10.82; O2 12.70 10.47 11.66; C3 13.89 10.55 12.03; C4 14.30 11.94 12.54; F5 13.53 12.29 13.58; F6 14.12 12.85 11.57; F7 15.58 12.01 12.94; C8 14.86 9.54 12.02; C9 14.57 8.25 11.57; C10 15.69 7.19 11.60; F11 16.85 7.67 12.07; F12 15.33 6.16 12.37; F13 15.91 6.73 10.36; O14 13.48 7.81 11.13; H15 15.85 9.76 12.37; O16 10.31 8.83 8.93; C17 9.12 8.52 8.68; C18 8.72 8.71 7.20; F19 8.89 9.99 6.85; F20 7.45 8.37 6.95; F21 9.51 7.96 6.42; C22 8.15 8.05 9.57; C23 8.42 7.86 10.93; C24 7.29 7.35 11.84; F25 6.15 7.10 11.18; F26 7.03 8.25 12.79; F27 7.67 6.21 12.44; O28 9.51 8.06 11.53; H29 7.16 7.83 9.20"}, {"state": "H₂O", "formula": "H₂O", "bonded_neighbours_Å": {"H1": "O2 0.96"}, "bader_charges_e": {"H1": 0.57, "O2": -1.14}}]}, "run_times": ["r²SCAN+rVV10 relaxation in our DFT code, with the learned potential PET-MAD choosing the steps, 17 runs (96 to 126 atoms): 32 to 283 s each on 16 vCPUs (AMD EPYC, Intel Xeon).", "r²SCAN+rVV10 single point in our DFT code, with a search for lower electronic states, 17 runs (96 to 126 atoms): 50 to 190 s each on 16 vCPUs (AMD EPYC, AMD EPYC 9755, Intel Xeon, Intel Xeon 6975P-C).", "search for low forms with the learned potential PET-MAD and D3(BJ), 8 runs (97 to 126 atoms): 845 to 3,075 s each on 16 vCPUs (AMD EPYC, Intel Xeon).", "search for low forms with the learned potential PET-MAD and D3(BJ) (96 atoms): 1,881 s on 32 vCPUs (AMD EPYC).", "rev-vdW-DF2 single point in our DFT code, with a search for lower electronic states, 4 runs (96 to 111 atoms): 40 to 69 s each on 16 vCPUs (AMD EPYC).", "RPBE single point in our DFT code, with a search for lower electronic states, 4 runs (96 to 111 atoms): 28 to 85 s each on 16 vCPUs (AMD EPYC, Intel Xeon).", "HSE06-D3(BJ) single point in our DFT code, with a search for lower electronic states, 3 runs (96 to 97 atoms): 18 to 23 s each on one H200.", "ωB97M-V single point in our DFT code, with a search for lower electronic states, 2 runs (96 to 97 atoms): 26 s each on one H200.", "HSE06-D3(BJ) single point in our DFT code, with a search for lower electronic states (111 atoms): 16 s on one H100.", "ωB97M-V single point in our DFT code, with a search for lower electronic states, 2 runs (97 to 111 atoms): 29 to 44 s each on one H100.", "search for a molecule's low forms with the learned potential OrbMol-v2, 3 runs (3 to 29 atoms): 8 to 112 s each on 8 vCPUs (AMD EPYC, Intel Xeon).", "r²SCAN+rVV10 relaxation of a molecule in our DFT code, with the learned potential OrbMol-v2 choosing the steps, 3 runs (3 to 29 atoms): 14 to 94 s each on 16 vCPUs (AMD EPYC).", "r²SCAN+rVV10 single point of a molecule in our DFT code, with a search for lower electronic states, 2 runs (15 to 29 atoms): 29 to 229 s each on 16 vCPUs (AMD EPYC, Intel Xeon).", "rev-vdW-DF2 single point of a molecule in our DFT code, with a search for lower electronic states, 2 runs (15 to 29 atoms): 20 to 99 s each on 16 vCPUs (AMD EPYC, Intel Xeon).", "RPBE single point of a molecule in our DFT code, with a search for lower electronic states, 2 runs (15 to 29 atoms): 13 to 34 s each on 16 vCPUs (AMD EPYC, Intel Xeon).", "HSE06-D3(BJ) single point of a molecule in our DFT code, with a search for lower electronic states (15 atoms): 19 s on one H200.", "ωB97M-V single point of a molecule in our DFT code, with a search for lower electronic states (15 atoms): 22 s on one H200.", "HSE06-D3(BJ) single point of a molecule in our DFT code, with a search for lower electronic states (29 atoms): 15 s on one H100.", "ωB97M-V single point of a molecule in our DFT code, with a search for lower electronic states (29 atoms): 36 s on one H100.", "r²SCAN+rVV10 single point of a molecule in our DFT code, with a search for lower electronic states (3 atoms): 32 s on 8 vCPUs (AMD EPYC).", "rev-vdW-DF2 single point of a molecule in our DFT code, with a search for lower electronic states (3 atoms): 18 s on 8 vCPUs (AMD EPYC).", "RPBE single point of a molecule in our DFT code, with a search for lower electronic states (3 atoms): 11 s on 8 vCPUs (AMD EPYC).", "HSE06-D3(BJ) single point of a molecule in our DFT code, with a search for lower electronic states (3 atoms): 20 s on 8 vCPUs (AMD EPYC).", "ωB97M-V single point of a molecule in our DFT code, with a search for lower electronic states (3 atoms): 66 s on 8 vCPUs (AMD EPYC).", "r²SCAN+rVV10 single point of the bulk crystal in our DFT code, with a search for lower electronic states (2 atoms): 4 s on 16 vCPUs (AMD EPYC).", "rev-vdW-DF2 single point of the bulk crystal in our DFT code, with a search for lower electronic states (2 atoms): 3 s on 16 vCPUs (AMD EPYC).", "RPBE single point of the bulk crystal in our DFT code, with a search for lower electronic states (2 atoms): 3 s on 16 vCPUs (AMD EPYC).", "HSE06-D3(BJ) single point of the bulk crystal in our DFT code, with a search for lower electronic states (2 atoms): 15 s on one H200.", "ωB97M-V single point of the bulk crystal in our DFT code, with a search for lower electronic states (2 atoms): 13 s on one H200."]}